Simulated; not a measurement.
{"series": "Crystals of Au with 2 ligands bound by 1 C", "what_changes": "the ligands, or the crystal's form", "about": "These values are gathered from the members' own records, and the series may have further members that aren't given here. A pair of members is compared in the methods that have both. The methods disagree on it if two put it in opposite orders, each by more than any stated margin, and it's otherwise too close to tell if one is within that margin. Signs are counted likewise. A percentage is null where the mean size is within the margin. Agreement between methods doesn't show that they're right.", "quantities": [{"quantity": "the static energy of sublimation, in kJ/mol", "methods_and_checks": ["Plane-wave PAW DFT in VASP 6.6.1, at 520 eV, without spin–orbit coupling. rev-vdW-DF2 relaxed the crystal, with its cell and in its starting symmetry unless a mode at Γ proved clearly unstable, and the free molecule. r²SCAN-D4, r²SCAN+rVV10 and, in all but the dearest crystals, PBE0-D4 are single points on those structures. The compound is taken to stay this crystal and to evaporate whole: melting, other crystal forms, the loss of a ligand and decomposition weren't calculated, so a value doesn't show that it can be sublimed. In a check against measurements, rev-vdW-DF2 met our marks for enthalpies and temperatures, but missed our mark for changes between like compounds. They're mostly halides, carbonyls, cyclopentadienyls and β-diketonates, with no amide or alkoxide. Some vibrations, single points and gases' shapes were redone after its first scores. On 69 measured crystals the enthalpy's mean error was 13% in rev-vdW-DF2, 13% in r²SCAN-D4, 19% in r²SCAN+rVV10 and 11% in PBE0-D4, with biases of +8%, +3%, +17% and +3%. Part of that is the measurements', as two of one compound differ by 13% on average, in the 39 that have several. In rev-vdW-DF2 the change between 92 like pairs was off by 14 kJ/mol (81% of its mean size), with the right sign in 40 of the 53 changes of 10 kJ/mol or more. On 29, the kelvins at which a measured pressure is reached were off by 8%, 12%, 8% and 12%, in that order of methods, and the pressures by a mean 1.0, 1.6, 1.0 and 1.7 powers of ten. For the 16 metal-organics, hypothetical packings included, log10 of the calculated pressure over the measured one averaged +1.2, +1.9, +0.1 and +2.4, and 9 M(acac)3's entropies of sublimation were 12 to 20% too high, which r²SCAN+rVV10's high enthalpies offset. Hypothetical packings were off by 24% in 25 enthalpies and 15% in 6 temperatures, in rev-vdW-DF2. The worst temperature, ZrBr4's, was off by -44%."], "members": [{"member": "Au(CNtBu)(CF3) (CNtBu is CC(C)(C)[N+]#[C-]; CF3 is F[C-](F)F) in P2_1/c, COD 4084568", "note": "Free Au(CNtBu)(CF3) has 1 mode under 15 cm⁻¹ in size. Unless it's only a group's turning, such a mode swings too far in the harmonic model, and each may overstate the pressure two to four times.", "rev-vdW-DF2": 107.7, "r²SCAN-D4": 110.2, "r²SCAN+rVV10": 122.3, "PBE0-D4": 103.5}, {"member": "Au(C11H20N2)(Me) (C11H20N2 is CC(C)(C)n1[c-][n+](C(C)(C)C)cc1; Me is [CH3-]) in P2_1/c, COD 7000060", "rev-vdW-DF2": 117.3, "r²SCAN-D4": 110.4, "r²SCAN+rVV10": 123.3, "PBE0-D4": 107.4}], "agreement": {"margin": 2.0, "all methods": {"on_each_member's_sign": {"agree": 2, "disagree": 0}, "on_each_pair's_order": {"agree": 0, "disagree": 0, "too_close_to_tell": 1}}, "r²SCAN-D4 against rev-vdW-DF2": {"on_each_member's_sign": {"agree": 2, "disagree": 0}, "on_each_pair's_order": {"agree": 0, "disagree": 0, "too_close_to_tell": 1}, "mean_difference": -2.2, "mean_absolute_difference_as_percent_of_the_mean_size": 4.2, "mean_absolute_difference_in_changes_between_members_as_percent_of_their_mean_size": 97.9}, "r²SCAN+rVV10 against rev-vdW-DF2": {"on_each_member's_sign": {"agree": 2, "disagree": 0}, "on_each_pair's_order": {"agree": 0, "disagree": 0, "too_close_to_tell": 1}, "mean_difference": 10.3, "mean_absolute_difference_as_percent_of_the_mean_size": 9.2, "mean_absolute_difference_in_changes_between_members_as_percent_of_their_mean_size": 89.6}, "PBE0-D4 against rev-vdW-DF2": {"on_each_member's_sign": {"agree": 2, "disagree": 0}, "on_each_pair's_order": {"agree": 1, "disagree": 0}, "mean_difference": -7.05, "mean_absolute_difference_as_percent_of_the_mean_size": 6.3, "mean_absolute_difference_in_changes_between_members_as_percent_of_their_mean_size": 59.4}}}]}